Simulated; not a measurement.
{"formula": "HgSb2Se4", "space_group": "C2/m", "property": "electric field gradients and quadrupole couplings", "method": {"name": "r²SCAN+rVV10", "program": "dft", "known_error": "These runs use's own PAW data, which differ from the ground state's."}, "notes": ["The gradients are for atoms at rest. Vzz is the tensor's principal value of largest size. A coupling is the size of eQVzz/h, for the isotope's tabulated quadrupole moment Q (Stone, IAEA, INDC(NDS)-0833, 2021). A site's number counts its element's sites in the structure's order.", "Spin–orbit coupling is left out, which can move the gradients at and beside Hg and Sb. In our tests it moved some heavy elements' by next to nothing, and Bi's in Bi₂Se₃ by over half.", "The remaining notes are on the crystal's structure and ground state.", "Without spin–orbit coupling, a narrow gap in r²SCAN+rVV10 of a compound of Sb, Te, Hg or Tl can be too wide as well as too narrow."], "values": {"sites": {"Hg1": {"Vzz_1e21_V_per_m2": -56.3, "asymmetry": 0.11, "Vzz_axis": "along c (towards a neighbouring Se)", "isotope": "201Hg", "quadrupole_coupling_size_MHz": 527, "highest_NQR_line_MHz": 264}, "Hg2": {"Vzz_1e21_V_per_m2": -56.9, "asymmetry": 0.1, "Vzz_axis": "towards a neighbouring Se", "isotope": "201Hg", "quadrupole_coupling_size_MHz": 533, "highest_NQR_line_MHz": 267}, "Sb1": {"Vzz_1e21_V_per_m2": -14.0, "asymmetry": 0.09, "isotope": "121Sb", "quadrupole_coupling_size_MHz": 184, "highest_NQR_line_MHz": 55.1}, "Sb2": {"Vzz_1e21_V_per_m2": -17.3, "asymmetry": 0.02, "isotope": "121Sb", "quadrupole_coupling_size_MHz": 227, "highest_NQR_line_MHz": 68.1}, "Se1": {"Vzz_1e21_V_per_m2": 14.6, "asymmetry": 0.02}, "Se2": {"Vzz_1e21_V_per_m2": 16.1, "asymmetry": 0.14}, "Se3": {"Vzz_1e21_V_per_m2": 18.4, "asymmetry": 0.11}, "Se4": {"Vzz_1e21_V_per_m2": 15.8, "asymmetry": 0.08}}}, "structure": {"cell": {"a": 14.881, "b": 4.094, "c": 14.392, "beta": 117.12}, "sites": [["Hg", "2a", 0, 0, 0], ["Hg", "2c", 0, 0, 0.5], ["Sb", "4i", 0.2321, 0, 0.3724], ["Sb", "4i", 0.3471, 0, 0.13], ["Se", "4i", 0.0043, 0, 0.8287], ["Se", "4i", 0.1548, 0, 0.6701], ["Se", "4i", 0.31, 0, 0.9342], ["Se", "4i", 0.3697, 0, 0.5685]], "relaxed_in": "r²SCAN+rVV10", "starting_structure": "a guess, made by putting other elements into another crystal's structure, and relaxing or resizing it with learned potentials"}, "ground_state": {"method": "r²SCAN+rVV10", "program": "dft", "energy_above_hull_meV_per_atom": 1, "magnetic_order": "none"}, "notes_on_the_results": {"notes": ["We haven't compared a gradient at Hg1 and Hg2 with measurement, so the known error doesn't cover it."]}, "run_times": {"this_property": ["r²SCAN+rVV10 single point with electric field gradients (14 atoms, 120 k-points): 30 s on 4 vCPUs (Intel Xeon)."]}}